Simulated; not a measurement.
{"formula": "CsRbCdF4", "space_group": "I4mm", "property": "spin–orbit splittings at the band edges", "method": {"name": "r²SCAN with spin–orbit coupling", "program": "dft", "known_error": "In our tests on 11 semiconductors with no atom heavier than tellurium, r²SCAN's split-off energies were typically 5% under the measured ones (in Carrier and Wei, arXiv:cond-mat/0403409), while its gaps are usually too narrow, and its spin splittings have had only one test against measurement (Sakano et al., arXiv:1205.3005)."}, "notes": ["The bands, and so the gap, were made self-consistent with spin–orbit coupling, with no atom moved.", "Coordinates of k are in the reciprocal axes of the conventional cell.", "The remaining notes are on the crystal's structure and ground state.", "The gap of a halide in r²SCAN is typically 25 to 35% too narrow, by our tests."], "values": {"r²SCAN_gap_without_the_coupling_eV": 4.76, "r²SCAN_gap_with_the_coupling_eV": 4.75, "valence_top_at": "zone-boundary point k = (0.5, 0.5, 0)", "conduction_bottom_at": "Γ", "valence_spin_splitting_meV": 0, "valence_spin_splitting_coefficient_α_eV_Å": "under 0.05", "conduction_spin_splitting_meV": 0, "conduction_spin_splitting_coefficient_α_eV_Å": "under 0.05"}, "structure": {"cell": {"a": 4.448, "c": 14.324}, "sites": [["Cs", "2a", 0, 0, 0], ["Rb", "2a", 0, 0, 0.291], ["Cd", "2a", 0, 0, 0.6478], ["F", "2a", 0, 0, 0.4925], ["F", "2a", 0, 0, 0.8016], ["F", "4b", 0, 0.5, 0.153]], "relaxed_in": "r²SCAN", "starting_structure": "a calculated one from the Alexandria database"}, "ground_state": {"method": "r²SCAN", "program": "dft", "energy_above_hull_meV_per_atom": 4, "magnetic_order": "none"}, "notes_on_the_results": {"notes": ["Without the coupling, neither edge is a threefold level that lies clear of the other bands, so no split-off energy is given.", "Spins at the valence edge: the band's two branches lie within 1 meV of each other. Near the zone-boundary point k = (0.5, 0.5, 0) they have no splitting that is linear in k, or one with a coefficient under 0.05 eV Å. The fit gives about 0.009, which is too small to be resolved here.", "Spins at the conduction edge: the band's two branches lie within 1 meV of each other. Near Γ they have no splitting that is linear in k, or one with a coefficient under 0.05 eV Å."]}, "run_times": {"this_property": ["r²SCAN+SOC single point with band energies (7 atoms, 75 k-points, with a search for the band edges over many further k-points): 12 s on 16 vCPUs (Intel Xeon)."]}}